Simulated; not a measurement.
{"formula": "NbV3C2", "space_group": "Imma", "property": "orbital make-up of the electronic states", "method": {"name": "r²SCAN, with Löwdin's projections of the states", "program": "our DFT code", "known_error": "In our tests on 61 crystals, our DFT code and VASP agreed within 0.05 eV on a centre and 1 point on a share nine times in ten, but another choice of orbitals often changes a share by 10 to 60% of itself, and typically moves a centre by 0.1 eV, or by 0.3 for an early metal's d and 0.7 for a metal's p."}, "notes": ["Our DFT code projects the states on free atoms' orbitals, made orthogonal by Löwdin's method, and our own script averages over energy, so counts and shares are approximate.", "A shell's centre is the mean energy of the middle 80% of its filled states, over all its element's atoms, and its marks are the means around their 10% and 90% points. Its count includes its share of the bonds, so a formally empty shell has one too.", "Energies are from the Fermi level, and states are counted down to −17 eV. A shell may have gaps between its marks, so its centre is a mean and needn't be a level. Weight in a distant band can pull a mark far out, and the centre too.", "Densities of states are of both spins, and are converged to about 5%, except beside narrow peaks and in dips. Those at the Fermi level are averaged over about 0.1 eV, so beside a steep edge they take in its tail.", "The rest of the states lies in shells that aren't named, such as most elements' outer s, or in no orbital, as between the atoms. Most metals' empty p shells aren't projected on, so their neighbours' counts and shares take in part of that weight."], "structure": {"cell": {"a": 6.059, "b": 6.679, "c": 7.033}, "sites": [["Nb", "4e", 0, 0.25, 0.037], ["V", "4e", 0, 0.25, 0.4472], ["V", "8g", 0.25, 0.5493, 0.25], ["C", "4c", 0.25, 0.25, 0.25], ["C", "4e", 0, 0.25, 0.7302]], "relaxed_in": "r²SCAN", "starting_structure": "a calculated one from the Alexandria database"}, "values": {"filled_shells": {"Nb 4d": {"electrons_per_atom": 4.2, "centre_eV": -3.05, "lower_mark_eV": null, "upper_mark_eV": -0.8}, "V 3d": {"electrons_per_atom": 3.8, "centre_eV": -2.33, "lower_mark_eV": -6.0, "upper_mark_eV": -0.4}, "C 2p": {"electrons_per_atom": 3.3, "centre_eV": -4.52, "lower_mark_eV": -5.9, "upper_mark_eV": -3.0}}, "states_at_the_fermi_level_per_eV_per_atom": 0.65, "mean_states_per_eV_per_atom_in_ranges_from_the_fermi_level": {"−1.5 to 0 eV": 0.58, "−0.3 to 0 eV": 0.59, "0 to 0.3 eV": 0.77, "0 to 1.5 eV": 0.91}, "shares_at_the_fermi_level_percent": {"V 3d": 79, "Nb 4d": 14, "C 2p": 3, "the rest": 3}, "states_at_the_fermi_level_per_eV_per_atom_of_its_element": {"Nb 4d": 0.57, "V 3d": 1.03, "C 2p": 0.064}}, "ground_state": {"method": "r²SCAN", "program": "our DFT code", "energy_above_hull_meV_per_atom": 101, "magnetic_order": "none"}, "notes_on_the_results": {"notes": ["Part of Nb 4d lies far down, among the s bands, which pull its lower mark down to −7.7 eV, so that isn't given as a value.", "Within 1.5 eV of the Fermi level the density of states, per eV and atom and averaged over about 0.1 eV, is highest (1.25) at +1.05 eV. Within 1.5 eV of the Fermi level it is lowest (0.45) at −0.60 eV."]}, "run_times": {"this_property": ["Our DFT code, r²SCAN single point with density of states (12 atoms, 8×8×8 k-mesh, 15×15×15 k-mesh for the density of states): 37 s on 16 vCPUs (AMD EPYC)."]}}